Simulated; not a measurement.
{"material": "amorphous In₉₁W₉ oxide", "nominal_atomic_percent": {"In": 34.54, "O": 62.05, "W": 3.42}, "how_its_cells_were_made": "The learned potential PET-MAD-S 1.6 cooled 6 melts of about 98 atoms (starting temperature 3000 to 3800 K) at 66 to 84 K/ps, with its pressure corrected to DFT's, to 45% of their starting temperature, and then to 300 K in a few ps. VASP, in r²SCAN+rVV10 without spin, then relaxed each glass's atoms and volume at 0 K. Springs kept the hot anions from pairing. So fast a quench leaves more disorder than a real glass has, and the composition may really crystallise or unmix.", "cell": "Number 4 of 6. One cell's values scatter about the glass's.", "atoms_in_the_cell": {"In": 34, "O": 60, "W": 3}, "structure": {"method": "A learned potential's quench, last relaxed in r²SCAN+rVV10 by our DFT code.", "cubic_cell_side_angstrom": 10.809, "positions_angstrom": {"In": [[1.11, 3.24, 4.85], [8.28, 0.56, 10.65], [0.3, 1.95, 7.96], [10.21, 8.36, 1.76], [3.27, 6.0, 5.46], [7.26, 2.15, 2.48], [5.54, 9.4, 9.19], [3.01, 3.83, 7.66], [7.65, 5.38, 2.1], [8.29, 3.16, 5.83], [6.09, 5.51, 8.09], [3.13, 0.92, 9.87], [0.49, 8.8, 6.3], [4.9, 0.36, 1.7], [1.67, 6.26, 2.47], [10.08, 3.26, 2.15], [6.19, 2.01, 8.27], [3.0, 0.27, 6.71], [4.33, 3.54, 3.39], [6.13, 6.25, 4.54], [5.19, 3.6, 0.01], [8.49, 0.12, 7.21], [10.72, 5.48, 7.67], [8.14, 7.82, 6.85], [8.09, 7.55, 10.08], [1.7, 1.21, 2.13], [9.92, 5.93, 4.5], [7.0, 8.67, 2.05], [1.63, 4.17, 10.44], [6.23, 0.15, 4.89], [8.51, 4.09, 9.65], [4.86, 6.55, 0.67], [2.56, 8.95, 0.64], [0.03, 9.84, 9.35]], "O": [[2.61, 2.43, 3.59], [8.08, 6.53, 3.86], [7.06, 0.05, 8.89], [9.59, 9.18, 7.71], [10.27, 10.17, 5.07], [4.82, 3.63, 8.62], [3.98, 1.97, 0.68], [4.46, 7.67, 4.83], [10.78, 1.77, 3.68], [8.13, 0.9, 4.09], [5.99, 3.87, 1.98], [9.08, 1.45, 1.66], [8.76, 9.48, 2.88], [10.1, 7.04, 6.3], [0.25, 10.39, 2.32], [9.76, 0.85, 9.17], [6.17, 8.25, 0.17], [3.52, 7.41, 10.13], [9.64, 1.7, 6.52], [3.38, 7.92, 2.37], [6.87, 0.06, 1.31], [1.23, 8.11, 8.94], [0.95, 2.81, 1.01], [0.22, 7.41, 3.49], [3.13, 5.35, 3.48], [10.52, 3.77, 8.98], [3.8, 8.88, 7.98], [3.07, 10.43, 2.46], [6.82, 1.6, 6.32], [0.36, 4.65, 3.28], [5.46, 1.61, 3.41], [7.06, 2.49, 10.25], [1.81, 5.5, 8.8], [4.17, 10.49, 5.16], [4.99, 4.59, 5.14], [1.53, 10.62, 10.68], [8.96, 4.4, 0.84], [1.19, 10.51, 7.54], [7.36, 9.58, 6.0], [4.05, 6.06, 7.59], [7.05, 6.14, 6.36], [1.08, 7.45, 0.85], [4.23, 10.09, 10.71], [4.4, 0.76, 8.2], [3.48, 4.87, 0.55], [9.3, 9.29, 10.71], [2.02, 2.15, 6.51], [8.28, 3.67, 3.64], [5.94, 6.68, 2.44], [2.1, 9.11, 4.72], [10.07, 4.32, 5.9], [1.83, 4.71, 6.18], [2.1, 2.56, 9.13], [7.48, 3.77, 7.79], [8.49, 7.19, 1.28], [6.74, 7.8, 8.46], [2.03, 7.35, 6.63], [5.52, 9.57, 3.29], [6.31, 5.41, 10.25], [9.0, 6.09, 8.88]], "W": [[3.66, 9.06, 3.88], [9.74, 0.14, 3.57], [2.8, 7.4, 8.39]]}}, "density": {"method": "The volume that VASP's r²SCAN+rVV10 gave after the learned potential's quench.", "known_error": "It was 4% from the measured density (root mean square) in 45 oxide glasses and dense films.", "g_per_cm3": 7.12}, "thermal_conductivity": {"method": "Calculated by the harmonic theory of Allen and Feldman, in r²SCAN+rVV10 without spin, by our plane-wave PAW DFT code. That relaxed the cell's atoms again at its volume, to 0.003 eV/Å, and found its force constants by perturbation theory, at 500 eV and Γ. They were interpolated to 4×4×4 wavevectors, with the long-ranged forces of the Born charges. A mode's diffusivity sums its couplings to the others by the heat flux, and we gave that sum's delta function a Gaussian's standard deviation of 1 meV, which is four spacings of the lower half of the modes. The modes have Bose–Einstein statistics, and the structure is frozen at every temperature. Anharmonicity, the long free paths of sound waves, any electrons' heat and a film's interfaces are left out.", "known_error": "It usually reads low, and it failed its check on films. For about 55 bulk oxide glasses at room temperature, it gave a median 0.8 of the measured value, and 0.65 to 1.1 for eight in ten. About a quarter of those were measured as diffusivities, which we multiplied by our own heat capacities. For 19 oxide and nitride films the median was 0.8 too, but that range was 0.5 to 1.6, and it predicted the changes between one laboratory's films no better than assuming none. In–Zn and In–Ga–Zn oxides read 0.45 to 0.75, and no oxide of Hf or Zr could be checked. Other temperatures are nearly unchecked, and the cold values can be much lower still, as Si₃N₄'s was at 100 K.", "at_300_k_w_per_m_k": 0.782, "along_x_y_and_z_at_300_k_w_per_m_k": [0.771, 0.801, 0.775], "by_temperature_w_per_m_k": {"100 K": 0.432, "150 K": 0.572, "200 K": 0.669, "250 K": 0.736, "300 K": 0.782, "400 K": 0.837, "500 K": 0.867, "600 K": 0.884}}, "dielectric_response": {"method": "Perturbation theory in r²SCAN+rVV10 by our DFT code, on a shifted 2×2×2 mesh, with the ions' part from the harmonic modes at Γ. One soft mode can dominate that part in a cell.", "known_error": "These weren't themselves checked against measurements. In 356 oxide cells both constants were a median 2% above those of a method in VASP, whose static constant erred by about 25% against measured oxides. That one was 1.6 to 1.8 times too high for five of nine films with much La or Zr, and only 0.4 to 0.6 of the four highest measured constants, those of Nb₂O₅, SrTa₂O₆, LaLuO₃ and a bismuth borate.", "electronic_dielectric_constant": 4.64, "static_dielectric_constant": 17.2, "mean_born_charges_e": {"In": 3.35, "O": -2.23, "W": 6.65}}, "run_times": ["r²SCAN+rVV10 relaxation, perturbation theory with a field and Allen–Feldman sums in our DFT code (97 atoms): 598 s on 16 vCPUs (AMD EPYC)."]}